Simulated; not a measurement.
{"formula": "MgTiO3", "space_group": "R3c", "property": "point defect", "of": {"defect": "Li on Mg's site"}, "method": {"name": "DD-RSH-CAM supercell at one k-point, with the atoms held where r²SCAN left them after a search in PBEsol, and corrected for its size", "program": "VASP 6.6.1, with our DFT code for the band gap and the permittivities, and pydefect 0.10.1 for the correction", "known_error": "Four deep acceptors' levels were 0.4 to 1.2 eV deeper than measured."}, "notes": ["Charges from +3 to −1 were calculated, in a supercell of 80 atoms whose images lie 10.1 Å apart. There, at one mean-value k-point, away from Γ, VASP relaxed 14 defect structures with PBEsol, and then, with r²SCAN, the best at each charge that the defect held. A relaxation stops, often at its first step in the second functional, once it is predicted to gain under 4 meV more in the first or 8 meV in the second, and that gain is counted. One that runs out of steps may have up to 50 meV left. The size correction (after Kumagai and Oba) uses a static permittivity of 17 to 24 by axis.", "This Li has no valence electron left to give once the defect's charge is −1, so at +3 the further holes are on the host's atoms, some of which may have formed a new bond. Only the nearest neighbours are listed, so longer bonds may be left out.", "The remaining notes are on the crystal's structure and ground state.", "In a wide-gap oxide of Ti, V, Nb, Ta, Mo or W, the gap in r²SCAN is typically 0 to 15% below the measured edge of absorption, by our tests."], "caution": "Some of these results are doubtful; see the notes after them.", "values": {"host_band_gap_eV": 6.45, "stable_charges": null, "transition_levels": [{"charges": "+3/+2", "above_valence_band_eV": 1.64, "below_conduction_band_eV": 4.82}, {"charges": "+2/0", "above_valence_band_eV": null, "below_conduction_band_eV": null}, {"charges": "0/-1", "above_valence_band_eV": 1.86, "below_conduction_band_eV": 4.59}]}, "structure": {"cell": {"a": 5.069, "c": 13.74}, "sites": [["Mg", "6a", 0, 0, 0], ["Ti", "6a", 0, 0, 0.2141], ["O", "18b", 0.0426, 0.3465, 0.2735]], "relaxed_in": "r²SCAN", "starting_structure": "a calculated one from the Materials Cloud three-dimensional crystals database, as copied in the data set Massive Atomic Diversity"}, "ground_state": {"method": "r²SCAN", "program": "our DFT code", "energy_above_hull_meV_per_atom": 21, "magnetic_order": "none"}, "notes_on_the_results": {"notes": ["VASP then ran DD-RSH-CAM on five of the defect's structures and on the perfect cell, with the atoms held. Those are the states that were stable in r²SCAN or might become so, and the hybrid hasn't tested any other charge. The valence-band top is the perfect cell's highest level, moved by r²SCAN's step from its k-point to the true top, and the gap of 6.5 eV is DD-RSH-CAM's by our DFT code. DD-RSH-CAM's share of exact exchange falls from 100% at short range to 21% at long range, which is the inverse of the crystal's electronic permittivity, and is half way between at 0.3 Å. Where a band edge is made of d levels whose shell isn't full, DD-RSH-CAM's gap can be far too wide: by 1 to 3 eV in the monoxides from MnO to NiO (Liu et al., 2020, J. Phys.: Condens. Matter 32, 015502). In our tests it is 0.7 eV too wide in TiO₂, whose shell is empty, and in LiCoO₂, whose cobalt has no moment, it is 6.5 eV where HSE06 gives 4.2.", "The study in r²SCAN has these doubts. The closed shell at a charge of +1 came out unstable beside a stable open one, from whose structure it wasn't started. So a lower form or spin of it may have been missed, and its energy and levels aren't settled. By this method a hole also traps itself in the perfect crystal, by 0.64 eV, so no more than the rest of its depth binds it to the defect. The hybrid ran only on its structures, so a level beside a charge of +1 isn't settled here either.", "As the Fermi level rises through the gap, the defect's charge seems to go from +3 to +2, then 0, then −1. (+3/+2) lies 1.64 eV above the valence-band top and 4.82 eV below the conduction-band bottom. (+2/0) isn't settled, and came out 1.67 eV above the valence-band top and 4.79 eV below the conduction-band bottom. It takes more than one electron at once (negative U), and there the charge +1 lies 0.41 eV higher. (0/−1) lies 1.86 eV above the valence-band top and 4.59 eV below the conduction-band bottom.", "Counting from the valence-band top, the study from r²SCAN's energies, in HSE06's gap of 5.1 eV, has (+3/+2) at 0.74 eV; (+2/0) unsettled at 0.81 eV; (0/−1) at 0.93 eV. That puts (+3/+2) 4.37 eV and (0/−1) 4.18 eV below HSE06's conduction-band bottom. That study's energy at a charge of 0 isn't plain r²SCAN's, whose self-interaction tends to spread a carrier. The trapped hole's energy is taken from its orbital, as calculated in the same structure without that carrier. Not all of that study's levels are settled.", "At a charge of −1, it has 6 O at 2.05 to 2.23 Å, where Mg had 6 O at 2.05 to 2.14 Å. At a charge of 0, with one unpaired electron and 77% of the atoms' spin on one O, it has 6 O at 1.98 to 2.38 Å, where Mg had 6 O at 2.05 to 2.14 Å. At a charge of +2, with one unpaired electron and 65% of the atoms' spin on one O, it has 4 O at 1.84 to 1.96 Å, where Mg had 6 O at 2.05 to 2.14 Å (of which 2 O are now 2.46 to 2.69 Å away), and lies 0.6 Å off the site, and one O atom has moved 1.5 Å off its site. At a charge of +3, it has 3 O at 1.82 to 1.88 Å, where Mg had 6 O at 2.05 to 2.14 Å (of which 3 O are now 2.45 to 2.72 Å away), and lies 0.9 Å off the site, and one O atom has moved 1.6 Å towards the defect's site.", "At a charge of +2, DD-RSH-CAM leaves a force of 2.5 eV/Å, net of any in the perfect cell, on an atom, so that state might gain up to some tenths of an eV by relaxing. With self-interaction taken out, the study in r²SCAN traps a hole 0.93 eV from the valence-band top, at a charge of 0. Methods can differ by half an eV or more on such a carrier, even on one structure.", "In the study in r²SCAN, the last hole at a charge of +3 is bound hardly more deeply, if at all, than one that traps itself in the perfect crystal, which gains 0.64 eV with its self-interaction avoided. So it may belong or pass to the host, and that charge may not be stable.", "The remaining notes are on the crystal's structure and ground state.", "The crystal lies 21 meV per atom above another structure of this formula, a measured one (COD 9003758) in space group R-3."]}, "run_times": {"this_property": ["Our DFT code, r²SCAN DFPT permittivity and Born charges with their ground state (10 atoms, 108 k-points, further k-points of its own for the field's response): 13 s on 4 vCPUs (AMD EPYC).", "Our DFT code, RPA@r²SCAN dielectric matrix at one q-point with its ground state (10 atoms, 9 k-points, 915 empty bands, 150 eV screening cutoff): 11 s on 16 vCPUs (AMD EPYC).", "Our DFT code, DD-RSH-CAM single point (10 atoms, 4×4×4 k-mesh): 14 s on 16 vCPUs (AMD EPYC).", "Our DFT code, DD-RSH-CAM's screened stand-in single point with band energies (10 atoms, 4×4×4 k-mesh, bands at 4 k-points): 26 s on 16 vCPUs (AMD EPYC).", "Our DFT code, r²SCAN single point (10 atoms, 108 k-points): 6 s on 4 vCPUs (AMD EPYC).", "Our DFT code, HSE06 single point with band energies (10 atoms, 4×4×4 k-mesh, bands at 4 k-points): 18 s on 16 vCPUs (AMD EPYC).", "Our DFT code, r²SCAN single point with band energies (10 atoms, 6×6×6 k-mesh, bands at 4 k-points): 10 s on 4 vCPUs (AMD EPYC).", "Our DFT code, r²SCAN DFPT Γ-point phonons, permittivity and Born charges with their ground state (10 atoms, 108 k-points, further k-points of its own for the field's response): 14 s on 16 vCPUs (AMD EPYC).", "pydefect, finite-size charge corrections, 26 runs: 2 to 4 s each on 4 vCPUs (AMD EPYC), summing to 75 s.", "Its runs, timed or not, include those on the perfect crystal, and the semilocal search for the defect's structures."]}}